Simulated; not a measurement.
{"formula": "CaB4O7", "space_group": "Pmn2_1", "property": "piezoelectric response", "method": {"name": "r²SCAN, from the Berry phases and stresses of strained cells, the Born charges and the vibrations at Γ, at 0 K", "program": "dft", "known_error": "In our tests of r²SCAN on three crystals like wurtzite, d₃₃ was 2 to 20% from the measured one, and a soft crystal's coefficients, or those whose electrons' and atoms' parts largely cancel, can be much further off."}, "notes": ["The coefficients are the independent ones of one domain, in Voigt's notation, with x along a and y in the plane of a and b. e is for a held strain, and d for a free crystal.", "The remaining notes are on the crystal's structure and ground state.", "A real form can lie above another if it is made at high pressure or temperature. DFT can also misrank two forms, as r²SCAN puts rutile above anatase, and hcp Co above bcc.", "The gap in r²SCAN is typically 20 to 30% too narrow, by our tests."], "caution": "The crystal's structure or ground state is in some doubt; see the notes after the results.", "values": {"largest_longitudinal_e_C_per_m2": 1.11, "largest_longitudinal_d_pC_per_N": 3.8, "largest_shear_d_pC_per_N": 6.0, "size_of_hydrostatic_d_pC_per_N": 6.0, "largest_longitudinal_g_mV_m_per_N": 40.3, "largest_thickness_coupling_k2_percent": 4.3, "largest_shear_thickness_coupling_k2_percent": 4.5, "largest_clamped_film_e31f_C_per_m2": 1.0, "largest_harvesting_figure_GPa": 10.6, "e_C_per_m2": {"e15": -0.69, "e24": -0.52, "e31": -1.07, "e32": -0.8, "e33": -0.66}, "d_pC_per_N": {"d15": -6.0, "d24": -4.4, "d31": -3.2, "d32": -1.6, "d33": -1.2}, "elastic_constants_GPa": {"C11": 287, "C12": 59.9, "C13": 44.6, "C22": 340, "C23": 43.4, "C33": 385, "C44": 119, "C55": 115, "C66": 104}}, "structure": {"cell": {"a": 10.583, "b": 4.367, "c": 4.192}, "sites": [["Ca", "2a", 0, 0.1955, 0], ["B", "4b", 0.1206, 0.6731, 0.4933], ["B", "4b", 0.2493, 0.8218, 0.0164], ["O", "2a", 0, 0.7831, 0.6033], ["O", "4b", 0.1336, 0.7229, 0.1529], ["O", "4b", 0.1378, 0.3522, 0.5704], ["O", "4b", 0.2251, 0.8629, 0.6571]], "relaxed_in": "r²SCAN", "starting_structure": "a calculated one from the Materials Project"}, "ground_state": {"method": "r²SCAN", "program": "dft", "energy_above_hull_meV_per_atom": 6, "magnetic_order": "none"}, "notes_on_the_results": {"notes": ["The longitudinal e is largest in size along (x, y, z) = (0.74, 0.00, 0.68), at −1.11 C/m². Of that, −0.14 comes from the electrons with the atoms held, and −0.97 from the atoms' shifts, to which the vibration at 164 cm⁻¹ (75% Ca and 20% O, by kinetic energy) gives −0.82.", "A plate's most nearly longitudinal thickness vibration has a coupling k² of up to 4.3%, with the plate's normal along (x, y, z) = (0.79, 0.00, 0.61). Along it, the static permittivity with the cell held is 10.1, and the stiffness against stretching is 295 GPa. A shear thickness vibration's k² is up to 4.5%, with the normal along a. Its motion is along (x, y, z) = (0.00, 0.00, 1.00), with an e of 0.69 C/m² in size and a stiffness at zero field of 115 GPa. The static permittivity along that normal is 9.9.", "In a film that its substrate holds in the plane, the transverse coefficient e₃₁,f, which is the charge on its faces for a stretch in the plane, is up to 1.00 C/m² in size, with the film's normal along c. With that normal, e₃₁,f is −1.00 C/m² for a stretch along (x, y, z) = (1.00, 0.00, 0.00), against −0.73 for one across that. Of the −1.00, −0.38 comes from the electrons with the atoms held, and −0.62 from the atoms' shifts, to which the vibration at 164 cm⁻¹ (75% Ca and 20% O, by kinetic energy) gives −1.07. The harvesting figure e₃₁,f²/ε is up to 10.6 GPa, with the normal along c, where the film's relative permittivity is 10.6.", "In size, the largest longitudinal d is 3.8 pC/N, along (x, y, z) = (0.79, 0.00, 0.62). The largest voltage coefficient g of a plate with electrodes on its faces, which is d over the free crystal's permittivity, both along its normal, is 40.3 mV m/N, along (x, y, z) = (0.79, 0.00, 0.61). The largest shear coefficient of any cut is 6.0 pC/N in size, with the field along a, and the shear in a plane that contains the field. The hydrostatic coefficient, which is the polarisation that an equal pressure on all sides gives, is 6.0 pC/N in size. For a field along the polar axis, in whichever sense gives the larger result, the least of the three principal strain coefficients is 1.2 pC/N, so the crystal swells in every direction.", "The remaining notes are on the crystal's structure and ground state.", "The crystal lies 6 meV per atom above another structure of this formula, one from the Materials Project in space group P2_1/c."]}, "run_times": {"this_property": ["r²SCAN DFPT Γ-point phonons, permittivity and Born charges with their ground state (24 atoms, 60 k-points, further k-points of its own for the field's response): 46 s on 16 vCPUs (AMD EPYC).", "r²SCAN single point with Berry-phase polarisation, 7 runs (24 atoms, 108 k-points): 50 to 65 s each on 4 vCPUs (AMD EPYC), summing to 6.9 min.", "Together these used 40 vCPU-minutes."]}}